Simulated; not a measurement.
{"formula": "MnP2O7", "space_group": "P-1", "property": "altermagnetism and spin splitting", "method": {"name": "r²SCAN+U (U = 1.7 eV on Mn)", "program": "dft", "known_error": "Its classing of a given order agreed with a second analysis for all 137 antiferromagnets in our tests, so it is as sure as the calculated order and structure."}, "notes": ["These values belong to the calculated collinear order, which may well not be the real one, and another order would have others.", "The remaining notes are on the crystal's structure and ground state.", "In our tests on oxides, the gap in r²SCAN with a U missed measured ones by 0.5 eV on average, and was about as often too wide as too narrow.", "r²SCAN+U can choose the wrong magnetic order, or give one to a crystal that really has none."], "structure": {"cell": {"a": 4.684, "b": 6.744, "c": 7.778, "alpha": 91.31, "beta": 92.82, "gamma": 105.45}, "sites": [["Mn", "1a", 0, 0, 0], ["Mn", "1h", 0.5, 0.5, 0.5], ["P", "2i", 0.0229, 0.6378, 0.2616], ["P", "2i", 0.3886, 0.7544, 0.8109], ["O", "2i", 0.1231, 0.8289, 0.1579], ["O", "2i", 0.1452, 0.3331, 0.5816], ["O", "2i", 0.1929, 0.534, 0.864], ["O", "2i", 0.2045, 0.9081, 0.8236], ["O", "2i", 0.2954, 0.5626, 0.3047], ["O", "2i", 0.3448, 0.2093, 0.0618], ["O", "2i", 0.4548, 0.7344, 0.622]], "relaxed_in": "r²SCAN+U (U = 1.7 eV on Mn)", "starting_structure": "a calculated one from the Materials Project"}, "values": {"is_altermagnet": false, "largest_spin_moment_within_a_sphere_μB": 2.58}, "ground_state": {"method": "r²SCAN+U", "program": "dft", "energy_above_hull_meV_per_atom": 0, "magnetic_order": "antiferromagnetic"}, "notes_on_the_results": {"notes": ["In the calculated order, spins are parallel out to 4.68 Å, and opposed in all of the Mn1–Mn2 pairs at 5.13 Å and in none at 5.41 Å. An element's sites are numbered as they come in the structure. The real crystal's pattern can be another.", "It isn't an altermagnet, since a translation takes one spin's atoms to the other's, which makes the two spins' bands the same at every k-point. None of the orders that were searched is one."]}}